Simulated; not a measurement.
{"material": "amorphous SiO₂/largely crystalline HfO₂ with an oxide layer of 75% Cs and 25% Mg", "family": "dipole layers between amorphous silica and largely crystalline hafnia", "design": {"dopant": "Cs", "codopant": "Mg", "share": 25}, "added_cations_1e14_per_cm2": {"Cs": 5.44, "Mg": 1.81}, "method": "Learned potentials made this structure. NEP89 quenched the two films, and PET-MAD relaxed them, and then, with every mass set to 25 u, melted the middle of the stack at 5000 K, held it at 3200 K for 4.5 ps, cooled it to 1400 K in 9 ps and then to 100 K, and relaxed it. r²SCAN at 500 eV (PAW, Γ point, dipole correction) then relaxed it for up to 12 steps, towards 0.12 eV/Å. Atoms tagged 0 stayed where the potentials put them, and those tagged 2 moved as one body. The undoped stacks' and crystalline oxides' values were calculated beforehand in the DFT code, with the same PAW files. A threshold shift is the vacuum step of a blank, which is the same stack with a layer of HfO₂, less this stack's.", "check_against_measurements": "This method missed its check: for six elements, differences between mean shifts were 0.32 V off, where 0.25 was allowed and predicting no change gives 0.44. That supports a large change's direction, and not its size. The other quantities are unchecked. No measured shift was compared for Cs.", "limits": "There is no silicon channel, gate metal or fixed charge, and the layer was put at the interface by hand. The potentials have no explicit long-range electrostatics. PET-MAD's energies favour large dipoles more than r²SCAN's do, so it probably exaggerates differences between layers. The slab's free faces can set its gap. The melt's height is fixed by an assumed volume for each oxide, which the added thickness mostly repeats.", "note": "This is one small glass. Its step scatters from glass to glass by 0.6 to 1.2 V, depending on the layer, so only the mean of many is a prediction. A state's shares are as the DFT code divides it among the atoms, and another division would give other shares.", "zero_of_the_shifts": "The blank only adds HfO₂ to HfO₂, which should shift nothing, yet its vacuum step lies 0.26 ± 0.05 V from that of the stack with no layer, for an unknown cause. So the zero of these shifts is unsure by about that much, and those from the blank were mostly more negative than the measured ones.", "threshold_shift_of_all_cells_V": {"mean": -1.752, "standard_error": 0.116, "cells": 122, "mean_from_the_stack_with_no_layer": -1.481}, "r2SCAN": {"vacuum_step_hafnia_less_silica_eV": -1.361, "slab_gap_eV": 2.563, "highest_filled_state_shares": {"Si": 0.03, "O": 0.93, "Hf": 0.0, "Mg": 0.0, "Cs": 0.04}, "lowest_empty_state_shares": {"Si": 0.0, "O": 0.41, "Hf": 0.59, "Mg": 0.0, "Cs": 0.0}, "threshold_shift_V": -0.239, "largest_force_left_eV_per_angstrom": 0.117, "dopants": {"Cs": {"effective_coordination_number": 5.88, "oxygen_bond_angstrom": 3.16, "share_of_its_oxygens_on_Si": 0.7, "share_of_its_oxygens_on_Hf": 0.37}, "Mg": {"effective_coordination_number": 3.91, "oxygen_bond_angstrom": 1.968, "share_of_its_oxygens_on_Si": 0.43, "share_of_its_oxygens_on_Hf": 0.57}}, "Si_O_Si_bridges": 44, "oxygens_on_one_Si": 8, "O_O_bonds": 0}, "structure_from_the_learned_potentials": {"cell_angstrom": [10.5, 10.5, 30.0], "elements": "Si Si Si Si O Si O O O O O O O O Si O Si O O O O Si Si O Si O Si Si O Si O Si O O Si O O Si Si O Si O O O Si O Si O O O O O O O O Si O O O Si O O O O O O Si O O O Si O O O O Hf Hf Hf O O Hf O Hf O Hf O O Hf O O Hf Hf O O Hf Hf O O Hf Hf O O O O Hf O O Hf O Hf O O Hf O O O O O O O Hf O O O O Hf Hf O O O O O Hf Hf O O O O O O O O Hf Hf O Mg O Mg Cs O Cs Cs O O Cs Cs Cs", "tags": "1011010101001010100110011001000000101001000111001101111100101101010111101222222221111221111221211111112211122121212122121112112122111222121222221111111111111", "positions_angstrom": [[6.044, 9.485, 13.486], [0.029, 0.477, 6.31], [7.198, 3.028, 11.103], [1.767, 2.767, 9.708], [0.359, 4.674, 5.671], [0.704, 1.178, 12.241], [9.82, 3.483, 7.693], [9.845, 0.225, 12.187], [0.684, 6.24, 7.881], [6.134, 0.152, 14.607], [0.181, 1.954, 5.659], [3.672, 9.9, 7.962], [0.375, 6.772, 10.343], [10.15, 7.222, 5.682], [4.679, 3.734, 9.606], [7.643, 7.976, 5.76], [0.049, 5.618, 9.211], [6.54, 6.491, 7.558], [8.519, 3.264, 5.39], [5.766, 2.794, 10.294], [2.567, 7.905, 9.304], [5.299, 6.483, 8.57], [2.772, 0.63, 7.361], [0.394, 4.079, 17.362], [8.311, 0.134, 11.531], [7.267, 3.893, 7.612], [9.726, 9.904, 8.831], [9.656, 4.646, 16.449], [4.418, 3.445, 8.062], [9.18, 8.419, 6.187], [9.658, 9.838, 5.511], [4.358, 3.107, 6.491], [4.987, 6.878, 5.479], [2.139, 1.494, 8.589], [0.738, 3.793, 14.01], [1.559, 10.446, 6.519], [6.235, 8.12, 14.306], [0.732, 6.16, 6.251], [6.57, 6.749, 5.97], [5.154, 7.981, 9.222], [3.713, 6.039, 6.142], [9.44, 8.628, 7.806], [3.912, 6.239, 7.746], [7.056, 4.123, 12.203], [3.826, 8.93, 9.231], [9.656, 6.238, 16.272], [8.556, 4.02, 8.567], [9.779, 0.637, 7.755], [7.605, 1.564, 11.709], [0.605, 4.819, 12.818], [2.232, 6.563, 5.749], [0.942, 1.943, 10.827], [5.221, 5.302, 9.708], [7.266, 9.616, 12.302], [8.344, 3.221, 9.926], [1.307, 8.115, 10.288], [7.074, 5.351, 5.319], [8.817, 5.601, 8.89], [0.533, 2.16, 13.495], [9.993, 3.36, 6.082], [0.873, 4.192, 9.513], [3.737, 9.94, 10.496], [3.708, 4.437, 5.794], [0.511, 9.426, 9.721], [3.584, 1.677, 6.402], [9.848, 3.878, 15.012], [7.146, 3.866, 5.988], [3.197, 3.4, 10.249], [4.427, 9.462, 12.893], [8.571, 10.198, 9.957], [3.114, 9.676, 11.974], [5.812, 2.971, 5.758], [7.981, 2.724, 20.23], [0.742, 6.619, 24.628], [7.745, 6.618, 24.621], [4.245, 10.5, 23.15], [5.994, 2.664, 24.251], [7.744, 0.002, 23.152], [5.994, 4.135, 22.858], [9.496, 6.663, 22.665], [9.493, 2.664, 24.257], [4.204, 0.29, 20.918], [4.086, 9.537, 18.995], [2.651, 3.042, 18.994], [0.757, 9.403, 19.002], [5.996, 6.662, 22.665], [9.495, 4.135, 22.867], [4.264, 4.172, 19.498], [0.465, 9.186, 17.085], [4.24, 5.509, 21.058], [7.859, 9.548, 19.105], [7.745, 5.249, 23.148], [7.74, 3.812, 24.678], [0.828, 5.529, 20.987], [0.745, 5.251, 23.153], [7.606, 4.319, 19.053], [2.62, 5.562, 19.034], [7.523, 8.025, 20.41], [0.958, 4.335, 19.209], [2.494, 1.586, 20.5], [6.033, 0.053, 19.09], [5.861, 2.999, 18.933], [2.491, 1.415, 22.668], [2.493, 9.388, 22.867], [9.53, 1.465, 20.615], [0.785, 0.265, 20.994], [2.445, 0.312, 18.908], [0.742, 0.002, 23.154], [5.996, 1.412, 22.668], [5.996, 6.771, 20.615], [2.49, 6.666, 22.67], [4.279, 2.767, 20.913], [4.244, 5.25, 23.149], [0.577, 2.747, 20.395], [4.246, 6.616, 24.623], [4.588, 9.139, 17.199], [9.493, 9.386, 22.862], [4.245, 3.809, 24.676], [4.434, 8.015, 20.373], [5.995, 9.384, 22.861], [5.991, 1.545, 20.481], [7.753, 0.284, 21.024], [7.684, 5.482, 21.001], [0.744, 1.369, 24.628], [9.495, 5.268, 19.232], [9.521, 6.811, 20.527], [2.494, 2.664, 24.254], [9.483, 0.301, 18.971], [7.743, 9.06, 24.678], [0.741, 9.062, 24.679], [0.732, 8.009, 20.692], [2.448, 8.25, 18.904], [2.495, 6.969, 20.512], [2.493, 7.914, 24.255], [4.245, 9.059, 24.677], [0.744, 3.812, 24.681], [9.498, 8.133, 18.962], [7.744, 1.369, 24.627], [5.923, 5.556, 18.987], [4.243, 1.367, 24.622], [2.494, 4.136, 22.864], [9.494, 1.415, 22.671], [5.995, 7.912, 24.251], [9.493, 7.913, 24.251], [2.104, 0.328, 12.533], [9.411, 7.972, 16.98], [2.032, 8.409, 11.75], [6.128, 9.141, 16.035], [2.372, 6.843, 16.204], [8.248, 4.08, 17.159], [3.363, 5.576, 12.558], [8.678, 6.411, 12.902], [7.729, 9.055, 17.182], [2.12, 3.863, 14.807], [9.367, 0.921, 15.786], [2.926, 1.164, 15.674], [6.433, 3.142, 14.739]]}, "structure_after_r2SCAN": {"cell_angstrom": [10.5, 10.5, 30.0], "elements": "Si Si Si Si O Si O O O O O O O O Si O Si O O O O Si Si O Si O Si Si O Si O Si O O Si O O Si Si O Si O O O Si O Si O O O O O O O O Si O O O Si O O O O O O Si O O O Si O O O O Hf Hf Hf O O Hf O Hf O Hf O O Hf O O Hf Hf O O Hf Hf O O Hf Hf O O O O Hf O O Hf O Hf O O Hf O O O O O O O Hf O O O O Hf Hf O O O O O Hf Hf O O O O O O O O Hf Hf O Mg O Mg Cs O Cs Cs O O Cs Cs Cs", "tags": "1011010101001010100110011001000000101001000111001101111100101101010111101222222221111221111221211111112211122121212122121112112122111222121222221111111111111", "positions_angstrom": [[6.049, 9.424, 13.415], [0.029, 0.477, 6.31], [7.204, 3.005, 11.084], [1.766, 2.76, 9.702], [0.359, 4.674, 5.671], [0.694, 1.124, 12.184], [9.82, 3.483, 7.693], [9.836, 0.17, 12.138], [0.684, 6.24, 7.881], [6.186, 0.08, 14.537], [0.181, 1.954, 5.659], [3.672, 9.9, 7.962], [0.375, 6.768, 10.335], [10.15, 7.222, 5.682], [4.683, 3.724, 9.603], [7.643, 7.976, 5.76], [0.055, 5.61, 9.209], [6.54, 6.491, 7.558], [8.519, 3.264, 5.39], [5.772, 2.778, 10.28], [2.558, 7.903, 9.281], [5.299, 6.483, 8.57], [2.772, 0.63, 7.361], [0.488, 3.907, 17.194], [8.297, 0.108, 11.492], [7.267, 3.893, 7.612], [9.726, 9.904, 8.831], [9.742, 4.531, 16.321], [4.418, 3.445, 8.062], [9.18, 8.419, 6.187], [9.658, 9.838, 5.511], [4.358, 3.107, 6.491], [4.987, 6.878, 5.479], [2.139, 1.494, 8.589], [0.746, 3.732, 13.857], [1.559, 10.446, 6.519], [6.254, 8.036, 14.188], [0.732, 6.16, 6.251], [6.57, 6.749, 5.97], [5.149, 7.979, 9.222], [3.713, 6.039, 6.142], [9.44, 8.628, 7.806], [3.912, 6.239, 7.746], [7.066, 4.105, 12.181], [3.821, 8.922, 9.22], [9.756, 6.121, 16.16], [8.556, 4.02, 8.567], [9.779, 0.637, 7.755], [7.618, 1.547, 11.692], [0.558, 4.687, 12.615], [2.232, 6.563, 5.749], [0.923, 1.914, 10.788], [5.224, 5.294, 9.704], [7.244, 9.582, 12.215], [8.348, 3.206, 9.915], [1.304, 8.106, 10.27], [7.074, 5.351, 5.319], [8.817, 5.601, 8.89], [0.529, 2.082, 13.444], [9.993, 3.36, 6.082], [0.889, 4.188, 9.492], [3.738, 9.922, 10.487], [3.708, 4.437, 5.794], [0.508, 9.425, 9.724], [3.584, 1.677, 6.402], [9.872, 3.81, 14.865], [7.146, 3.866, 5.988], [3.204, 3.376, 10.248], [4.409, 9.425, 12.884], [8.548, 10.195, 9.918], [3.11, 9.64, 11.954], [5.812, 2.971, 5.758], [8.107, 2.546, 20.075], [0.885, 6.448, 24.446], [7.888, 6.448, 24.439], [4.388, 10.329, 22.969], [6.137, 2.493, 24.069], [7.887, -0.169, 22.97], [6.137, 3.964, 22.676], [9.639, 6.492, 22.484], [9.636, 2.493, 24.076], [4.334, 0.122, 20.744], [4.206, 9.377, 18.834], [2.789, 2.875, 18.813], [0.888, 9.253, 18.838], [6.138, 6.492, 22.483], [9.638, 3.964, 22.685], [4.398, 4.0, 19.324], [0.6, 9.081, 16.92], [4.382, 5.337, 20.88], [7.992, 9.388, 18.95], [7.888, 5.079, 22.966], [7.883, 3.641, 24.496], [0.978, 5.353, 20.806], [0.888, 5.081, 22.972], [7.732, 4.159, 18.921], [2.757, 5.401, 18.844], [7.666, 7.837, 20.232], [1.094, 4.174, 19.023], [2.622, 1.424, 20.318], [6.163, -0.107, 18.923], [5.997, 2.827, 18.773], [2.634, 1.244, 22.486], [2.636, 9.217, 22.685], [9.666, 1.304, 20.438], [0.921, 0.098, 20.814], [2.577, 0.165, 18.728], [0.885, -0.169, 22.972], [6.139, 1.241, 22.486], [6.126, 6.602, 20.436], [2.633, 6.495, 22.488], [4.409, 2.602, 20.738], [4.387, 5.08, 22.968], [0.709, 2.575, 20.19], [4.389, 6.446, 24.442], [4.679, 8.968, 17.048], [9.636, 9.215, 22.68], [4.388, 3.638, 24.494], [4.576, 7.841, 20.186], [6.138, 9.213, 22.679], [6.129, 1.377, 20.303], [7.896, 0.102, 20.847], [7.808, 5.298, 20.824], [0.886, 1.198, 24.447], [9.63, 5.112, 19.079], [9.652, 6.657, 20.352], [2.637, 2.493, 24.072], [9.608, 0.149, 18.8], [7.886, 8.89, 24.497], [0.884, 8.891, 24.497], [0.865, 7.831, 20.525], [2.57, 8.094, 18.747], [2.631, 6.796, 20.33], [2.636, 7.743, 24.073], [4.388, 8.888, 24.496], [0.887, 3.641, 24.499], [9.637, 7.991, 18.798], [7.887, 1.198, 24.446], [6.059, 5.392, 18.805], [4.386, 1.196, 24.441], [2.637, 3.966, 22.683], [9.636, 1.244, 22.49], [6.137, 7.742, 24.069], [9.636, 7.742, 24.07], [2.093, 0.29, 12.484], [9.539, 7.872, 16.812], [2.032, 8.376, 11.732], [6.227, 9.041, 15.918], [2.54, 6.77, 16.018], [8.344, 3.947, 17.026], [3.262, 5.566, 12.429], [8.691, 6.361, 12.85], [7.841, 8.923, 17.032], [2.141, 3.843, 14.632], [9.355, 0.854, 15.646], [2.898, 1.145, 15.616], [6.43, 3.092, 14.665]]}, "run_times": ["melt and quench of 2 cells with the learned potential PET-MAD, 64 runs (157 atoms): 2,923 to 5,324 s each on 4 vCPUs (AMD EPYC, Intel Xeon).", "r²SCAN relaxation, 126 runs (157 atoms): 111 to 1,093 s each on 16 vCPUs (AMD EPYC, Intel Xeon).", "HSE06 single point, 4 runs (157 atoms): 379 to 848 s each on 16 vCPUs (AMD EPYC, Intel Xeon)."]}